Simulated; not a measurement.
{"material": "amorphous Al₈₁Ta₁₄Nb₅ oxide", "family": "amorphous high-κ oxides", "design": {"base": "Al", "second": "Ta", "second_percent": 14, "third": "Nb", "third_percent": 5, "fourth": null, "fourth_percent": 0, "nitrogen": 0}, "nominal_atomic_percent": {"Al": 30.11, "Nb": 1.86, "O": 62.83, "Ta": 5.2}, "method": "One cell of this glass, which learned potentials quenched from the melt and DFT then relaxed. One cell's values scatter about the glass's. Springs kept the hot anions from pairing. So fast a quench leaves more disorder than a real glass has, and the composition may really crystallise or unmix. VASP then calculated the cells in r²SCAN+rVV10 at one k-point, without spin. A cell counts as relaxed if no force is over 0.15 eV/Å. A learned potential proposes how the ions follow a strain or a field, and directions in which it slides are pinned. That can leave one cell's modulus a fifth too high. The moduli are Voigt's averages, an upper bound. Neighbours are counted within 1.32 times the cation's usual distance to its three nearest anions, and their means are over the cations. The mean bond length averages each kind of bond's median. The formation energy is from the elements' crystals and molecules, whose runs had their own cutoff and k-meshes, with no correction. The electrons' responses are plain r²SCAN's. The spectrum is of independent electrons on a finer mesh, with the empty bands raised by HSE06's shift. Tauc's line is fitted where α is 30,000 to 200,000 per cm, and no gap is given where it ends well below the cells' lowest transitions. The index is at 633 nm, from ε∞ in a finite field, with that spectrum's dispersion.", "check_against_measurements": {"summary": "Against measurements on dense films and bulk glasses of oxides and oxynitrides, this method's mean error, and its root-mean-square error in a change, were: density 1% low and 5% (45 cases); Young's modulus 18% low and 21% (29 cases); index 1% high and 3% (34 cases); dielectric constant κ 3% low and 37% (76 cases); Tauc gap 13% low and 23% (31 cases, and 1 with no value). Over amorphous materials of all sorts, they were 1% high and 2% for 50 bond lengths, and 1% high and 13% for 53 coordination numbers. No formation energy or thermal conductivity was compared.", "properties": {"density": {"bar": "met", "least_change_taken_as_resolved": "12%"}, "Young's modulus": {"bar": "missed, with an error in a change of 21% (23% among films), against a bar of 11% and 64% for predicting no change", "least_change_taken_as_resolved": "26%"}, "refractive index": {"bar": "missed, with an error in a change of 4.1% among films, against a bar of 3.5% and 19% for predicting no change", "least_change_taken_as_resolved": "7%"}, "dielectric constant κ": {"bar": "missed, with an error in a change of 37% (45% among films), against a bar of 15% and 90% for predicting no change", "least_change_taken_as_resolved": "57%"}, "Tauc gap": {"bar": "missed, with an error in a change of 23%, against a bar of 9% and 39% for predicting no change", "least_change_taken_as_resolved": "26%"}, "mean bond length": {"bar": "missed, with an error in a change of 2.7% among films, against a bar of 2% and 22% for predicting no change", "least_change_taken_as_resolved": "4%"}, "mean coordination number": {"bar": "missed, with an error in a change of 13% (15% among films), against a bar of 10% and 69% for predicting no change", "least_change_taken_as_resolved": "17%"}}}, "atoms_in_the_cell": {"Al": 29, "Nb": 2, "O": 61, "Ta": 5}, "density_g_per_cm3": 4.462, "youngs_modulus_gpa": 138.462, "mean_coordination": 4.861, "mean_bond_length_angstrom": 1.858, "formation_energy_ev_per_atom": -3.17, "bulk_modulus_gpa": 123.059, "shear_modulus_gpa": 52.748, "failures": [], "structure_from_the_learned_potential": {"cubic_cell_side_angstrom": 10.207, "positions_angstrom": {"Al": [[6.905, 3.41, 3.4], [3.69, 2.509, 0.387], [5.832, 2.183, 8.106], [6.039, 9.499, 2.176], [9.944, 3.619, 3.676], [3.36, 0.722, 2.492], [7.959, 3.098, 0.21], [6.35, 8.176, 6.027], [3.097, 2.089, 7.837], [2.308, 4.587, 5.767], [9.316, 9.158, 5.195], [9.127, 8.75, 7.845], [4.475, 9.957, 9.747], [9.613, 6.134, 4.86], [1.713, 7.397, 6.236], [7.932, 1.765, 5.368], [0.843, 7.019, 9.22], [5.344, 4.731, 10.17], [0.201, 5.568, 1.541], [8.137, 7.163, 9.743], [8.869, 7.826, 2.45], [8.974, 1.691, 7.941], [5.02, 5.235, 5.345], [8.863, 0.584, 2.691], [2.289, 4.76, 8.912], [7.184, 0.08, 10.064], [3.193, 4.178, 2.723], [0.915, 9.494, 0.982], [1.634, 9.826, 8.13]], "Nb": [[2.684, 7.71, 2.913], [1.11, 1.395, 5.232]], "O": [[8.285, 1.525, 9.65], [8.243, 0.265, 4.343], [3.827, 8.27, 9.56], [7.981, 8.783, 6.426], [0.762, 0.963, 0.524], [7.092, 8.007, 2.649], [8.374, 3.24, 4.42], [3.676, 5.993, 2.748], [7.312, 1.834, 7.059], [2.09, 3.2, 9.916], [2.305, 9.512, 2.119], [6.599, 3.629, 9.306], [9.495, 5.283, 3.282], [2.702, 8.552, 7.231], [4.618, 8.213, 2.605], [0.226, 8.402, 6.484], [9.471, 7.095, 8.554], [5.831, 6.907, 4.866], [8.987, 6.73, 1.05], [6.248, 2.155, 4.548], [1.09, 7.1, 2.173], [1.055, 5.883, 5.462], [8.991, 3.554, 8.101], [2.997, 0.54, 8.843], [3.579, 4.119, 4.53], [1.169, 8.688, 9.65], [1.891, 1.043, 6.849], [9.999, 0.123, 8.134], [5.47, 9.636, 5.614], [9.664, 9.338, 1.971], [7.211, 3.185, 1.755], [2.318, 3.72, 7.379], [1.058, 3.317, 4.847], [9.992, 2.033, 2.763], [4.518, 1.88, 6.715], [5.0, 0.4, 3.134], [1.894, 6.373, 7.967], [9.594, 3.822, 0.698], [4.335, 2.802, 8.974], [4.01, 5.477, 9.162], [1.353, 4.33, 2.323], [7.181, 5.997, 8.88], [0.495, 10.1, 4.422], [5.849, 0.628, 8.932], [6.047, 5.944, 1.094], [1.184, 5.626, 10.184], [4.329, 3.909, 1.25], [9.255, 7.709, 4.164], [8.512, 5.705, 6.149], [5.578, 7.595, 7.468], [8.046, 8.887, 9.351], [2.626, 2.348, 2.171], [7.425, 0.403, 1.711], [4.072, 0.889, 0.862], [2.42, 7.984, 4.639], [6.061, 4.424, 6.602], [5.846, 9.206, 0.487], [5.934, 4.834, 3.699], [2.987, 1.045, 4.369], [3.607, 5.937, 6.268], [9.599, 1.634, 6.146]], "Ta": [[0.874, 2.682, 1.126], [3.907, 7.187, 8.094], [5.685, 6.595, 2.791], [7.669, 4.792, 7.529], [4.822, 0.998, 5.032]]}}, "structure_relaxed_by_dft": {"cubic_cell_side_angstrom": 10.197, "positions_angstrom": {"Al": [[6.9, 3.41, 3.409], [3.667, 2.496, 0.387], [5.825, 2.192, 8.101], [6.038, 9.487, 2.176], [9.937, 3.617, 3.661], [3.359, 0.717, 2.492], [7.944, 3.093, 0.223], [6.352, 8.166, 6.027], [3.097, 2.094, 7.834], [2.303, 4.585, 5.756], [9.313, 9.155, 5.191], [9.132, 8.752, 7.84], [4.479, 9.946, 9.735], [9.598, 6.13, 4.854], [1.723, 7.392, 6.226], [7.921, 1.76, 5.368], [0.837, 7.004, 9.209], [5.322, 4.706, 10.155], [0.187, 5.555, 1.532], [8.122, 7.161, 9.722], [8.867, 7.807, 2.445], [8.977, 1.7, 7.943], [5.019, 5.232, 5.344], [8.855, 0.576, 2.693], [2.281, 4.756, 8.895], [7.18, 0.08, 10.056], [3.185, 4.173, 2.725], [0.91, 9.481, 0.978], [1.64, 9.821, 8.123]], "Nb": [[2.675, 7.704, 2.904], [1.108, 1.396, 5.231]], "O": [[8.28, 1.53, 9.647], [8.226, 0.265, 4.342], [3.823, 8.263, 9.565], [7.982, 8.778, 6.423], [0.758, 0.956, 0.515], [7.09, 7.998, 2.644], [8.372, 3.232, 4.422], [3.669, 5.985, 2.756], [7.313, 1.874, 7.06], [2.081, 3.191, 9.888], [2.302, 9.505, 2.107], [6.601, 3.62, 9.295], [9.471, 5.282, 3.27], [2.713, 8.551, 7.224], [4.609, 8.205, 2.602], [0.241, 8.415, 6.481], [9.461, 7.086, 8.533], [5.831, 6.902, 4.864], [8.973, 6.72, 1.038], [6.243, 2.153, 4.547], [1.08, 7.08, 2.169], [1.048, 5.877, 5.457], [9.031, 3.553, 8.094], [3.0, 0.548, 8.844], [3.574, 4.101, 4.526], [1.167, 8.67, 9.64], [1.896, 1.041, 6.846], [10.003, 0.139, 8.139], [5.475, 9.624, 5.616], [9.653, 9.322, 1.967], [7.197, 3.186, 1.763], [2.324, 3.72, 7.364], [1.056, 3.312, 4.838], [9.969, 2.029, 2.751], [4.518, 1.877, 6.722], [5.0, 0.397, 3.135], [1.892, 6.371, 7.954], [9.569, 3.836, 0.702], [4.336, 2.813, 8.977], [3.993, 5.466, 9.157], [1.337, 4.314, 2.328], [7.179, 5.989, 8.856], [0.485, 10.105, 4.397], [5.852, 0.632, 8.921], [6.029, 5.921, 1.084], [1.18, 5.61, 10.171], [4.301, 3.902, 1.252], [9.252, 7.706, 4.16], [8.491, 5.693, 6.133], [5.585, 7.594, 7.472], [8.051, 8.887, 9.34], [2.608, 2.337, 2.153], [7.421, 0.404, 1.706], [4.083, 0.887, 0.867], [2.409, 7.981, 4.633], [6.041, 4.418, 6.605], [5.844, 9.188, 0.486], [5.922, 4.826, 3.704], [2.978, 1.047, 4.354], [3.602, 5.948, 6.247], [9.588, 1.609, 6.142]], "Ta": [[0.861, 2.677, 1.116], [3.908, 7.183, 8.091], [5.679, 6.586, 2.784], [7.671, 4.764, 7.522], [4.813, 0.996, 5.031]]}}, "run_times": ["melt and quench on the learned potential PET-MAD-S 1.6 (with VASP's single points, to correct its pressure), 6 runs (97 to 102 atoms): 6,316 to 11,788 s each on 4 vCPUs (AMD EPYC).", "r²SCAN+rVV10 relaxation in VASP, 6 runs (97 to 102 atoms): 196 to 523 s each on 16 vCPUs (AMD EPYC, Intel Xeon).", "r²SCAN response to a field in VASP, 4 runs (97 to 102 atoms): 880 to 1,964 s each on 16 vCPUs (AMD EPYC, Intel Xeon).", "r²SCAN+rVV10 force constants in VASP, 4 runs (97 to 102 atoms): 391 to 697 s each on 16 vCPUs (AMD EPYC, Intel Xeon).", "r²SCAN+rVV10 elastic constants in VASP, 6 runs (97 to 102 atoms): 801 to 1,617 s each on 16 vCPUs (AMD EPYC).", "HSE06 levels in VASP, 4 runs (97 to 102 atoms): 98 to 212 s each on 16 vCPUs (AMD EPYC, Intel Xeon).", "r²SCAN optical spectrum in VASP, 4 runs (97 to 102 atoms): 339 to 778 s each on 16 vCPUs (AMD EPYC, Intel Xeon)."]}